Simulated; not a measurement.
{"formula": "K3Ba2OsO6", "space_group": "C2/m", "property": "effective masses", "method": {"name": "r²SCAN without spin–orbit coupling or phonons, as the bare bands' conductivity masses, averaged over each edge's carriers at 300 K", "program": "The DFT code and BoltzTraP2 26.3.1"}, "notes": ["A carrier's mass is the harmonic mean over directions.", "The distance to the next band is the least at one k-point, among the states within 0.1 eV of the edge.", "Spin–orbit coupling on its heavy atoms can change the masses markedly.", "The moments are held in their order, which a real crystal may have lost at 300 K. Another order, even of nearly the same energy, can halve or double a heavy mass.", "Values are capped at 50 mₑ. A heavier mass is only rough, and the interpolation's noise can make it far too light.", "The remaining notes are on the crystal's structure and ground state.", "With spin–orbit coupling a gap in r²SCAN is usually too narrow, so it needn't be nearer the real one than the gap without.", "The magnetic orders were compared without spin–orbit coupling, which is strong on Os, and can change which is lowest.", "r²SCAN can choose the wrong magnetic order, or give one to a crystal that really has none."], "caution": "Some of these results are doubtful; see the notes after them.", "values": {"electron_mass_mₑ": 3.8, "electron_masses_by_direction_mₑ": {"at 15° from [101]": 2.9, "at 14° from [10−1]": 3.5, "along b": 6.2}, "electron_density_of_states_mass_mₑ": 2.8, "effective_density_of_conduction_states_at_300_K_per_cm3": 1.2e+20, "distance_to_the_next_conduction_band_of_its_spin_eV": 0.07, "hole_mass_mₑ": 8.3, "hole_masses_by_direction_mₑ": {"along a": 2.9, "along b": "over 50", "normal to the ab plane": "over 50"}, "hole_density_of_states_mass_mₑ": 11, "effective_density_of_valence_states_at_300_K_per_cm3": 9.6e+20, "distance_to_the_next_valence_band_of_its_spin_eV": 0.01}, "structure": {"cell": {"a": 6.334, "b": 11.05, "c": 6.442, "beta": 109.21}, "sites": [["K", "2a", 0, 0, 0], ["K", "4g", 0, 0.3465, 0], ["Ba", "4h", 0, 0.1679, 0.5], ["Os", "2d", 0, 0.5, 0.5], ["O", "4i", 0.2988, 0, 0.6863], ["O", "8j", 0.1935, 0.3704, 0.6926]], "relaxed_in": "r²SCAN", "starting_structure": "a calculated one from the Alexandria database"}, "ground_state": {"method": "r²SCAN", "program": "dft", "energy_above_hull_meV_per_atom": 35, "magnetic_order": "antiferromagnetic"}, "notes_on_the_results": {"notes": ["Holes: 2.93 mₑ along a, 83 along b and 110 normal to the ab plane, with a harmonic mean of 8.27. Their density-of-states mass, with all bands and valleys, is 11.3 mₑ. At the edge's own wavevector, the next band of its spin lies 0.15 eV lower. Among the states within 0.1 eV of the edge, that vertical distance falls to about 0.01 eV.", "The gap of these bands, 1.56 eV, is well under HSE06's, 2.75, so their edges may be other states than the real ones, or have other shapes.", "The magnetic cell is twice as large as the crystal's primitive cell. That folds the bands, so the next band can be the same one, brought from another wavevector.", "The remaining notes are on the crystal's structure and ground state.", "Without a U, the gap in r²SCAN of a compound with moments on an open d shell can be several times too narrow."], "on_the_method": {"known_error": "We have no test on magnets or on bands as narrow as its electrons' and holes', whose masses depend strongly on the functional, and whose real carriers often hop as small polarons."}}, "run_times": {"this_property": ["r²SCAN single point with band energies, 6 runs (24 atoms, 96 k-points, spin-polarised): from 12 s (bands at 1 k-point) to 1.9 min (bands at 320 k-points) on 16 vCPUs, summing to 6.5 min.", "BoltzTraP2, band interpolation and Boltzmann transport (24 atoms, 12 bands, 335 irreducible k-points): 5 s on 4 vCPUs (AMD EPYC).", "Together these used 1.7 vCPU-hours."]}}